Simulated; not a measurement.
{"formula": "Pd8Pt2Te", "space_group": "C2/m", "property": "plasma frequency and Fermi velocity", "method": {"name": "r²SCAN", "program": "The DFT code and BoltzTraP2 26.3.1", "known_error": "In our tests on 28 metals, its plasma frequencies missed the measured ones by 13% in the median and were mostly too high, most of all in the magnets Fe and FeSn, at 1.7 and 2.6 times the measured."}, "notes": ["BoltzTraP2 interpolated the bands from 7454 irreducible k-points. The sums over the Fermi surface are at 300 K, without spin–orbit coupling. The plasma frequency is Drude's, unscreened. All electrons are taken to have one mean free path λ, which isn't calculated. Correlations that make electrons heavier are left out."], "structure": {"cell": {"a": 14.297, "b": 3.991, "c": 6.15, "beta": 103.86}, "sites": [["Pd", "4i", 0.0914, 0, 0.4557], ["Pd", "4i", 0.1831, 0, 0.9066], ["Pd", "4i", 0.3616, 0, 0.8159], ["Pd", "4i", 0.4538, 0, 0.2732], ["Pt", "4i", 0.2726, 0, 0.3661], ["Te", "2a", 0, 0, 0]], "relaxed_in": "r²SCAN", "starting_structure": "a calculated one from the Alexandria database"}, "values": {"plasma_frequency_eV": 3.21, "rms_fermi_velocity_1e5_m_per_s": 2.42, "resistivity_times_mean_free_path_1e-16_ohm_m2": 13.6, "lowest_plasma_frequency_eV": 2.96, "highest_plasma_frequency_eV": 3.42, "resistivity_times_mean_free_path_along_best_axis_1e-16_ohm_m2": 12.3, "resistivity_times_mean_free_path_along_worst_axis_1e-16_ohm_m2": 15.6}, "ground_state": {"method": "r²SCAN", "program": "dft", "energy_above_hull_meV_per_atom": 22, "magnetic_order": "none"}, "notes_on_the_results": {"notes": ["The plasma frequency is 3.42 eV at 28° from the normal to the ab plane, 3.22 along b and 2.96 at 8° from [10−1], with a root mean square of 3.21. On their own k-mesh, these sums have 1.04 states per eV and atom at the Fermi level.", "The resistivity times λ is 12.3 × 10⁻¹⁶ Ω m² at 23° from the normal to the ab plane, 13.4 along b and 15.6 at 3° from [10−1], with a harmonic mean of 13.6."]}, "run_times": {"this_property": ["r²SCAN single point with band energies, 21 runs (11 atoms, 280 k-points): from 14 s (bands at 128 k-points) to 33 s (bands at 828 k-points) on 16 vCPUs (AMD EPYC), summing to 8.9 min.", "BoltzTraP2, band interpolation and Boltzmann transport, 4 runs (11 atoms, 9 bands): from 4 s (128 irreducible k-points) to 46 s (2,691 irreducible k-points) on 4 vCPUs (AMD EPYC), summing to 63 s.", "BoltzTraP2, band interpolation and Boltzmann transport (11 atoms, 9 bands, 7,454 irreducible k-points): 2.4 min on 32 vCPUs (AMD EPYC).", "Together these used 3.7 vCPU-hours."]}}